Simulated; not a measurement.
{"step": "HfCl3* → HfCl2* + Cl*", "face": "HfSi(210)", "about": "Part of a network of reactions for the thermal atomic layer deposition of HfSi on itself. The slab was cut from the crystal at rev-vdW-DF2's lattice (a = 6.878, b = 3.778, c = 5.234 Å), and is 6.0 Å thick, with its lowest 42% of atoms held and Si outermost. In rev-vdW-DF2 it had the lowest surface energy of 39 endings of 9 low-index faces that aren't polar, each in its smallest cell, at chemical potentials midway between those of the film's equilibria with its two neighbouring solids. In rev-vdW-DF2's tests of this slab with Cl, CO and an adatom, a finer k-mesh than the energies' moved an energy of adsorption by up to 0.004 eV (0.2%), a wider cell (where the site was the same) by 0.009 eV (0.5%), and more held layers by 0.07 eV (4.1%), where the percentages are of those energies' mean size.", "method": "Plane-wave PAW DFT in our DFT code. rev-vdW-DF2 made the structures and vibrations, from starts that learned potentials proposed, and r²SCAN+rVV10, optB88-vdW and RPBE are single points on those structures. optB88-vdW is close kin to rev-vdW-DF2, so their agreement shows little, and RPBE has no dispersion, so it binds large fragments too weakly. A star marks what is adsorbed. Each fragment is alone in its cell on a clean face, where a film that grows is crowded and rough. Energies are electronic, with no zero-point energy unless they say so. The slab is Hf24Si24, with its lowest 20 atoms held, in a cell of 1.07 nm² by 22.5 Å, with a dipole correction. Its k-mesh is 2×2 shifted for structures and 3×3 for energies, which are extrapolated from a Gaussian smearing of 0.2 eV. Each energy had a search for lower electronic states. rev-vdW-DF2's also tested for a magnet, and the other methods have spin only where it found one. Wavenumbers are with the slab held still, so by the reduced mass the stretch of a bond to one of its atoms is too low, by up to about half where that atom is much the lighter. Reactants and products are each at their lowest found, and apart, from runs that aren't among those timed here. Atoms count as bonded within 1.22 times the sum of their covalent radii plus 0.1 Å, and hollows of different stacking aren't told apart.", "search": "The learned potential PET-MAD began 18 scans and 40 guesses with the bonds half made, and refined the lowest, which it also tried at 24 other places. Another learned potential climbed from 32 copies of the lowest tops. DFT tried 3 of the lowest paths, and a lower one may exist. Moves between sites and conformers are taken to be faster than the step. One calculator jumped between all these structures, which is the likely cause of any warning on its trajectory's energy.", "known_errors": ["Against 15 barriers of small molecules on Ru, Rh, Ir and NiAl, derived from measurements (three are those of functionals that match molecular beams, one of them RPBE), the mean absolute error was 0.41 eV (46% of the mean size) in rev-vdW-DF2, 0.50 (55%) in r²SCAN+rVV10, 0.35 (39%) in optB88-vdW and 0.16 (18%) in RPBE. On average rev-vdW-DF2 put the 7 from the gas 0.56 eV (77%) too low, the 5 splittings on the surface 0.29 eV (31%) too low and the 3 recombinations 0.28 eV (22%) too high. In rev-vdW-DF2, 29 differences between them of over 0.2 eV (0.87 on average) were 58% off, and 86% had the right sign. So rev-vdW-DF2 missed our pass mark (0.2 eV and 25%, with differences under 50% off and 85% right in sign). RPBE met it. Trends between faces are barely tested. No measured case had a halogen, a precursor or a large ligand, or was on Mo or a silicide.", "In all 26 whole reactions that were checked against tabulated enthalpies (of metal halides, carbonyls and RuO₄), all four methods put the way from the gaseous precursor to the film too far uphill, by a mean 1.6 to 1.9 eV a molecule (47% to 57% of the mean size). Their spread doesn't show this error, and how it's shared among the steps is unknown.", "A random 162 steps were searched again on PET-MAD alone, about three times as hard and from another seed. In rev-vdW-DF2 its top was over 0.1 eV lower (about 14% of a typical barrier) in 24, and that much higher in 11. Only 10 of the lower ones were converged saddles that lead to the products, and those were at most 0.5 eV lower.", "As a test of the program alone, VASP made r²SCAN+rVV10 single points on the same structures for 1099 steps of smaller fragments without spin. Its barriers differed from our DFT code's by a mean 0.004 eV (0.6% of their mean size), and by at most 0.03."], "outcome": "The top is a saddle that was converged on DFT's forces, with a negative curvature along its mode. DFT relaxations from its two sides gave the structures before and after it. Those could stop at 0.05 eV/Å, so either may be a shelf and no true minimum.", "top_above_the_reactants_eV": {"rev-vdW-DF2": 0.81, "r²SCAN+rVV10": 0.95, "optB88-vdW": 0.85, "RPBE": 1.06, "range": "0.25 eV, 27% of their mean size (0.14 eV without RPBE)"}, "reaction_energy_eV": {"rev-vdW-DF2": 0.56, "r²SCAN+rVV10": 0.69, "optB88-vdW": 0.57, "RPBE": 0.62, "range": "0.13 eV, 21% of their mean size (0.13 eV without RPBE)", "signs": "agree"}, "rates": {"about": "By transition-state theory, at kT/h over the highest in free energy of the top and the two sides, with no tunnelling, diffusion or count of equivalent paths. Where two fragments meet, a constant is per site, and is to be multiplied by both coverages. The adsorbate's atoms vibrate harmonically on a rigid slab, with imaginary modes and those under 50 cm⁻¹ raised to that, which understates the entropy of what is loosely bound.", "°C": [200, 300, 400], "forward": {"rev-vdW-DF2_zero_point_change_to_the_top_eV": -0.01, "rev-vdW-DF2_prefactor_over_the_top_at_300_°C_per_s": "1.5e+12", "log10_rate_constant_per_s": {"rev-vdW-DF2": [3.6, 5.1, 6.2], "r²SCAN+rVV10": [2.1, 3.9, 5.1], "optB88-vdW": [3.2, 4.8, 5.9], "RPBE": [1.0, 3.0, 4.4], "range": [2.6, 2.1, 1.8], "range_without_RPBE": [1.5, 1.2, 1.1]}}, "backward": {"rev-vdW-DF2_zero_point_change_to_the_top_eV": -0.01, "rev-vdW-DF2_prefactor_over_the_top_at_300_°C_per_s": "1.5e+12", "log10_rate_constant_per_s": {"rev-vdW-DF2": [9.6, 10.0, 10.4], "r²SCAN+rVV10": [9.5, 9.9, 10.3], "optB88-vdW": [9.2, 9.7, 10.1], "RPBE": [7.6, 8.4, 9.0], "range": [2.0, 1.6, 1.4], "range_without_RPBE": [0.4, 0.3, 0.3]}}}, "in_rev-vdW-DF2": {"apart": {"HfCl3*": "Hf to 3 Hf and 2 Si; Cl to 1 Hf (×2)", "HfCl2*": "Hf to 3 Hf and 2 Si; Cl to 1 Hf (×2)", "Cl*": "Cl to 1 Hf"}, "along_the_path": {"before": {"eV_against_the_top_on_the_structures_mesh": -0.76, "parting_Hf1–Cl3_Å": 2.42, "bonded": "Hf to 3 Hf and 2 Si; Cl to 1 Hf (×3)"}, "top": {"eV_against_the_top_on_the_structures_mesh": 0.0, "parting_Hf1–Cl3_Å": 3.42, "bonded": "Hf to 4 Hf and 2 Si; Cl to 1 Hf (×2); Cl to 2 Hf"}, "after": {"eV_against_the_top_on_the_structures_mesh": -0.37, "parting_Hf1–Cl3_Å": 4.88, "bonded": "Hf to 3 Hf and 2 Si; Cl to 1 Hf (×3)"}}, "at_the_top": {"bonds_to_the_slab_Å": {"Hf1–Si(s)": [2.54, 2.69], "Hf1–Hf(s)": [3.16, 3.32, 3.57, 3.6], "Cl2–Hf(s)": [2.68], "Cl3–Hf(s)": [2.72, 2.79], "Cl4–Hf(s)": [2.71]}, "own_bonds_Å": {"Hf1–Cl2": 2.45, "Hf1–Cl4": 2.42}, "bader_charge_e": -0.59, "bader_charges_e": {"Hf1": 1.48, "Cl2": -0.69, "Cl3": -0.71, "Cl4": -0.67}, "work_function_eV": {"clean": 4.4, "with_it": 4.41}, "d_band_centre_of_the_bonded_atoms_when_clean_eV": 1.41, "largest_move_of_a_slab_atom_Å": 0.33, "wavenumbers_cm-1": "66i 61 68 86 91 112 134 143 157 191 283 302", "structure_Å": "Hf1 0.00 0.00 1.49; Cl2 -0.80 2.17 2.32; Cl3 -3.29 -0.94 1.62; Cl4 1.63 -1.58 2.33; Si(s) -0.09 0.21 -1.04; Hf(s) -2.78 0.19 -0.80; Hf(s) 2.31 1.42 -0.83; Hf(s) 1.77 -1.84 -0.36; Hf(s) -0.64 2.72 -0.30; Si(s) -0.92 -1.97 -0.09; Hf(s) -3.45 -2.96 -0.31"}}, "run_times": ["a search for a fragment's poses with the learned potential PET-MAD (52 atoms): 311 s on 16 vCPUs (Intel Xeon).", "a search for a step's saddles with the learned potential PET-MAD (52 atoms): 511 s on 16 vCPUs (Intel Xeon).", "rev-vdW-DF2 search for a saddle and its ends in our DFT code, with the learned potential PET-MAD choosing the steps (52 atoms): 653 s on 16 vCPUs (AMD EPYC).", "rev-vdW-DF2 relaxation of a slab in our DFT code (48 atoms): 69 s on 16 vCPUs (Intel Xeon).", "rev-vdW-DF2 single point on a slab in our DFT code, with a search for lower electronic states, 3 runs (48 to 52 atoms): 25 to 248 s each on 16 vCPUs (AMD EPYC, Intel Xeon).", "r²SCAN+rVV10 single point on a slab in our DFT code, with a search for lower electronic states, 2 runs (48 to 52 atoms): 77 to 90 s each on 16 vCPUs (AMD EPYC).", "optB88-vdW single point on a slab in our DFT code, with a search for lower electronic states, 2 runs (48 to 52 atoms): 36 to 50 s each on 16 vCPUs (AMD EPYC).", "RPBE single point on a slab in our DFT code, with a search for lower electronic states, 2 runs (48 to 52 atoms): 24 to 51 s each on 16 vCPUs (AMD EPYC, Intel Xeon).", "searches for saddles and their ends with a learned potential, and not DFT (52 atoms): 34 s on one shared H100.", "rev-vdW-DF2 force constants of an adsorbate by finite differences in our DFT code (52 atoms): 300 s on 16 vCPUs (AMD EPYC)."]}